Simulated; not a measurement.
{"formula": "SrCo2As2", "space_group": "I4/mmm", "property": "magnetic moments under pressure", "method": {"name": "r²SCAN, from cells of slightly less and more volume with the shape and atoms relaxed, at 0 K", "program": "dft", "known_error": "In our tests of r²SCAN on three strongly magnetic metals, the net moment's fall with pressure was within 12% of the measured one in two of them, but three times too small in YFe₂, and in 29 crystals whose d ln m/d ln V was 1 or more, another meta-GGA found no magnetic order in half, and typically differed by a factor of two in the rest."}, "notes": ["The remaining notes are on the crystal's structure and ground state.", "r²SCAN can give a metal moments that are too large, or that the real one lacks, and can choose the wrong order."], "caution": "The crystal's structure or ground state is in some doubt; see the notes after the results.", "values": {"log_moment_slope_with_log_volume": 2.14, "hydrostatic_bulk_modulus_GPa": 73.5}, "structure": {"cell": {"a": 3.934, "c": 11.779}, "sites": [["Sr", "2a", 0, 0, 0], ["Co", "4d", 0, 0.5, 0.25], ["As", "4e", 0, 0, 0.3543]], "relaxed_in": "r²SCAN", "starting_structure": "a calculated one from the Materials Project"}, "ground_state": {"method": "r²SCAN", "program": "dft", "energy_above_hull_meV_per_atom": 0, "magnetic_order": "antiferromagnetic"}, "notes_on_the_results": {"notes": ["With 2% less and more volume (steps of 0.02 in ln V), and the shape and atoms relaxed, in the same magnetic order, the pressure changes by +1.54 and −1.40 GPa, which is a bulk modulus of 73.5 GPa. Each 1% of volume changes a by 0.25% and c by 0.50%.", "The integral of the spin density's size, which is 0.51 μB per atom, changes by −4.29% when squeezed and by +4.29% when stretched, so d ln m/d ln V is 2.14.", "The remaining notes are on the crystal's structure and ground state.", "In its magnetic order, a distortion strains the crystal by up to 1.5%, which is averaged out in the structure that is given."]}, "run_times": {"this_property": ["r²SCAN relaxation in a fixed cell, 6 runs (10 atoms, 560 k-points, spin-polarised): from 14 s (2 steps) to 23 s (3 steps) on 16 vCPUs (AMD EPYC), summing to 1.9 min."]}}